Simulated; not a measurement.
{"formula": "KMnTiSe3", "space_group": "P-1", "property": "relaxed structure and formation energy", "method": {"name": "r²SCAN", "program": "dft", "known_error": "On compounds other than oxides and halides in our tests, it missed measured formation enthalpies by 0.06 eV per atom and volumes by 1.6% on average. Its competing phases and elements may have used any of our builds. Put on one zero, their energies agreed within 0.13 meV per atom in nine of ten, but about one magnetic run in fifty ended in another state."}, "notes": ["A learned potential took the relaxation's first steps, and DFT finished it. No distortion of lower symmetry was looked for, except any that an order of spins or orbitals brings, so the crystal may be unstable against one.", "The hull is built from a list of measured and predicted phases of these elements, in the same method. Most of those were relaxed by a learned potential and then loosely by DFT, which in a few left the potential's cell as it was.", "In our tests the cohesive energies of 22 transition metals missed by 0.4 eV per atom on average, and a compound carries its elements' errors in proportion.", "A label such as K1 counts that element's sites, in the structure's order.", "Our list of phases has no other structure of this formula, so none was compared.", "r²SCAN can choose the wrong magnetic order, or give one to a crystal that really has none."], "caution": "Some of these results are doubtful; see the notes after them.", "structure": {"cell": {"a": 7.673, "b": 7.751, "c": 10.958, "alpha": 69.47, "beta": 84.55, "gamma": 75.04}, "sites": [["K", "2i", 0.4957, 0.0029, 0.2527], ["K", "2i", 0.4969, 0.4994, 0.2488], ["Mn", "2i", 0.064, 0.355, 0.7439], ["Mn", "2i", 0.0697, 0.8533, 0.7613], ["Ti", "1a", 0, 0, 0], ["Ti", "1c", 0, 0.5, 0], ["Ti", "2i", 0.0031, 0.2452, 0.5101], ["Se", "2i", 0.1322, 0.3423, 0.2501], ["Se", "2i", 0.1411, 0.8436, 0.2487], ["Se", "2i", 0.234, 0.2147, 0.9495], ["Se", "2i", 0.2342, 0.921, 0.5513], ["Se", "2i", 0.2398, 0.4236, 0.543], ["Se", "2i", 0.2455, 0.7085, 0.9591]], "relaxed_in": "r²SCAN", "before_relaxation": {"source": "a calculated one from the Alexandria database", "space_group": "Cmcm", "cell": {"a": 3.81, "b": 15.185, "c": 10.024}, "sites": [["K", "4c", 0, 0.2501, 0.25], ["Mn", "4c", 0, 0.534, 0.25], ["Ti", "4a", 0, 0, 0], ["Se", "4c", 0, 0.9322, 0.25], ["Se", "8f", 0, 0.3816, 0.5454]]}}, "values": {"formation_energy_eV_per_atom": -1.266, "energy_above_hull_meV_per_atom": 40, "cohesive_energy_eV_per_atom": 3.99, "band_gap_eV": 0.35, "gap_is_direct": false, "least_direct_gap_eV": 0.44, "density_g_per_cm3": 4.27, "volume_Å3_per_atom": 24.57, "magnetic_order": "ferrimagnetic", "kind_of_order_is_decided_in_this_method": true, "net_moment_μB_per_formula_unit": 0.0, "dimensions_of_bonding": 3, "is_polar": false, "nearest_neighbours_Å": {"Mn–Se": 2.42, "Ti–Se": 2.59, "K–Se": 3.28}, "neighbours": {"K1 and K2": "8 Se at 3.28 to 3.68 Å", "Mn1": "4 Se (1 at 2.44, 1 at 2.45 and 2 at 2.46 Å) and 4 Ti (1 at 3.08, 1 at 3.27 and 2 at 3.32 Å) [MnSe₄ tetrahedron, angles 105 to 117°]", "Mn2": "4 Se (1 at 2.42, 1 at 2.46 and 2 at 2.47 Å) and 3 Ti (1 at 3.15, 1 at 3.18 and 1 at 3.27 Å) [MnSe₄ tetrahedron, angles 103 to 118°]", "Ti1": "6 Se (2 at 2.65, 2 at 2.68 and 2 at 2.76 Å) and 4 Mn (2 at 3.15 and 2 at 3.27 Å) [TiSe₆ octahedron, angles 84 to 96°]", "Ti2": "6 Se (2 at 2.65, 2 at 2.70 and 2 at 2.75 Å) and 2 Mn at 3.18 Å [TiSe₆ octahedron, angles 84 to 96°]", "Ti3": "6 Se at 2.59 to 2.83 Å and 3 Mn (1 at 3.08, 1 at 3.27 and 1 at 3.32 Å) [TiSe₆ octahedron, angles 84 to 99°]", "Se1 and Se2": "2 Mn at 2.45 to 2.47 Å, 2 Ti at 2.69 to 2.83 Å and 2 K at 3.28 to 3.32 Å", "Se3, Se4, Se5 and Se6": "1 Mn at 2.42 to 2.47 Å, 2 Ti at 2.59 to 2.73 Å and 3 K at 3.41 to 3.68 Å"}, "shortest_distances_of_other_pairs_Å": {"K–Mn": 3.74, "Mn–Mn": 3.82, "K–K": 3.84, "Ti–Ti": 3.87}, "lowest_mixture_of_other_formulas": [{"formula": "K2Mn3Se4", "space_group": "Ibam", "share_of_atoms": 0.5, "formation_energy_eV_per_atom": -1.195, "structure_is_by_analogy": true}, {"formula": "KTi5Se8", "space_group": "C2/m", "share_of_atoms": 0.403, "formation_energy_eV_per_atom": -1.41, "structure_is_from": "the Materials Project"}, {"formula": "K5Ti2Se6", "space_group": "C2/c", "share_of_atoms": 0.067, "formation_energy_eV_per_atom": -1.476, "structure_is_from": "Alexandria"}, {"formula": "KTi12Se16", "space_group": "P-1", "share_of_atoms": 0.03, "formation_energy_eV_per_atom": -1.397, "structure_is_from": "the Materials Project"}], "energy_above_that_mixture_meV_per_atom": 40}, "notes_on_the_results": {"notes": ["The crystal's relaxation began in space group Cmcm with 12 atoms in the primitive cell, and didn't keep that symmetry.", "Through its 4 Se, each Mn shares edges with 4 Ti, and corners with 2 Mn (Mn–Se–Mn 102 to 106°). Through its 6 Se, each Ti shares edges with 4 Mn and 2 Ti, and corners with 2 Ti (Ti–Se–Ti 134 to 139°). That count leaves out K.", "The formation energy is relative to bcc K, antiferromagnetic δ-Mn (lower in r²SCAN than its usual form), ω-Ti (lower in r²SCAN than its usual form) and trigonal Se.", "Its opposed Mn and Ti moments are equal, as in an antiferromagnet, and it counts as ferrimagnetic only because no symmetry relates their sites.", "Against the structure on which the magnetic orders were first compared, the lowest one's relaxation shifts atoms by up to 0.12 Å.", "The band gap runs from the top of the valence bands at a point near k = (0.41, 0.39, 0.3) in the spin of the negative moments to the bottom of the conduction bands at the zone-boundary point k = (0.5, 0, 0) in the other. The least direct gap within one spin lies at the zone-boundary point k = (0, 0, 0.5). Here k is in the reciprocal axes of the conventional cell.", "Without a U, the gap in r²SCAN of a compound with moments on an open d shell can be several times too narrow."]}, "run_times": {"relaxation_and_ground_state": ["The learned potential PET-OMat, first guess at the structure, which DFT may not use (12 atoms): 7 s on 4 vCPUs (Intel Xeon).", "r²SCAN single point (12 atoms, 48 k-points, spin-polarised): 40 s on 4 vCPUs (AMD EPYC).", "r²SCAN single point, 2 runs (spin-polarised, light settings): 34 s (12 atoms, 160 k-points) and 72 s (24 atoms, 96 k-points) on 16 vCPUs (Intel Xeon).", "r²SCAN relaxation, 2 runs (spin-polarised): 33 s (12 atoms, 144 k-points, 6 steps) and 1.9 min (24 atoms, 36 k-points, 8 steps) on 16 vCPUs.", "r²SCAN single point, 12 runs (spin-polarised): from 11 s (12 atoms, 160 k-points, light settings) to 2.9 min (24 atoms, 96 k-points, light settings) on 16 vCPUs, summing to 11 min.", "r²SCAN single point with band energies, 3 runs (24 atoms, 75 k-points, spin-polarised): from 91 s (bands at 30 k-points) to 3.7 min (bands at 182 k-points) on 16 vCPUs, summing to 7.0 min.", "Together these used 6.0 vCPU-hours."]}}